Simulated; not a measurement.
{"formula": "V3(PO4)2", "space_group": "P2_1/c", "property": "magnetic ground state among collinear orders", "method": {"name": "r²SCAN+U (U = 1 eV on V)", "program": "dft", "known_error": "On oxides and halides with a U in our tests, it told rightly whether a magnet has a net moment or is an antiferromagnet in 158 of 184, missed measured ordered moments by 0.3 μB on average, and gave an order to 10 of 11 that really have none. Its competing phases and elements may have used any of our builds. Put on one zero, their energies agreed within 0.13 meV per atom in nine of ten, but about one magnetic run in fifty ended in another state."}, "notes": ["The moments are spins alone, and a site's is that within a sphere whose radius is about 0.4 of its atom's shortest bond.", "A label such as V1 counts that element's sites, in the structure's order.", "In our tests on oxides, the gap in r²SCAN with a U missed measured ones by 0.5 eV on average, and was about as often too wide as too narrow."], "caution": "Some of these results are doubtful; see the notes after them.", "structure": {"cell": {"a": 6.031, "b": 4.823, "c": 10.402, "beta": 91.38}, "sites": [["V", "2a", 0, 0, 0], ["V", "4e", 0.2549, 0.0111, 0.7265], ["P", "4e", 0.2501, 0.5762, 0.9049], ["O", "4e", 0.0425, 0.7278, 0.8381], ["O", "4e", 0.2304, 0.2389, 0.3986], ["O", "4e", 0.2439, 0.6867, 0.0434], ["O", "4e", 0.4449, 0.692, 0.8297]], "relaxed_in": "r²SCAN+U (U = 1 eV on V)", "starting_structure": "a calculated one from the Alexandria database"}, "values": {"magnetic_order": "antiferromagnetic", "kind_of_order_is_decided_in_this_method": true, "net_moment_μB_per_formula_unit": 0.0, "site_moments_μB": {"V1": [2.27, -2.27], "V2": [2.25, -2.25]}, "list_of_orders": [{"order": "the ground state's order (spins opposed in all of the V1–V2 pairs at 3.30 Å, all at 3.65 Å and all of the V2–V2 pairs at 3.83 Å)", "energy_meV_per_magnetic_atom": -33}, {"order": "spins opposed in all of the V1–V2 pairs at 3.30 Å, all at 3.65 Å and none of the V2–V2 pairs at 3.83 Å", "energy_meV_per_magnetic_atom": -31}, {"order": "spins opposed in 3/4 of the V1–V2 pairs at 3.30 Å, 3/4 at 3.65 Å and half of the V2–V2 pairs at 3.83 Å", "energy_meV_per_magnetic_atom": -24}, {"order": "parallel spins", "energy_meV_per_magnetic_atom": 0}]}, "ground_state": {"method": "r²SCAN+U", "program": "dft", "energy_above_hull_meV_per_atom": 23}, "notes_on_the_results": {"notes": ["By their coarse meshes of k-points, the list's energies can be several meV off.", "Spins are opposed in all of the V1–V2 pairs at 3.27 Å and in all at 3.65 Å. The spins form alternating (100) layers, 1.5 to 3.0 Å apart.", "This is the lowest state found from 20 collinear starts. The list's distances and energies, per V, are from rougher runs with fewer k-points, on the structure relaxed from parallel spins. With the two compared states relaxed and with the full k-points, this state lies 35 meV per V below parallel spins. The list leaves out further states, from −19.9 up."]}}